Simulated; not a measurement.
{"formula": "AgAuZn", "space_group": "Imm2", "property": "Mössbauer parameters", "of": {"nucleus": "197Au"}, "method": {"name": "r²SCAN", "program": "dft", "known_error": "Those of linear gold(I) were 11 to 38% too small, and those of square-planar gold(III) up to 1.9 mm/s off, most of all where the measured one is near zero."}, "notes": ["Spin–orbit coupling is left out, which can move the gradients at and beside Au. In our tests it moved some heavy elements' by next to nothing, and Bi's in Bi₂Se₃ by over half."], "caution": "The crystal's structure or ground state is in some doubt; see the notes after the results.", "structure": {"cell": {"a": 3.02, "b": 3.394, "c": 9.488}, "sites": [["Ag", "2a", 0, 0, 0], ["Au", "2a", 0, 0, 0.3108], ["Zn", "2a", 0, 0, 0.6611]], "relaxed_in": "r²SCAN", "starting_structure": "a calculated one from the Alexandria database"}, "values": {"sites": {"Au": {"isomer_shift_mm_per_s": null, "quadrupole_splitting_mm_per_s": 0.7, "Vzz_1e21_V_per_m2": 6.58, "asymmetry": 0.15, "Vzz_axis": "along b"}}}, "ground_state": {"method": "r²SCAN", "program": "dft", "energy_above_hull_meV_per_atom": 43, "magnetic_order": "none"}, "notes_on_the_results": {"notes": ["The parameters are for atoms at rest. Velocities are for the γ ray of 77.3 keV. The splitting has the sign of eQVzz, for the ground level's tabulated quadrupole moment Q of +547 mb (Stone, IAEA, INDC(NDS)-0833, 2021).", "At Au the isomer shift comes out as +1.61 mm/s.", "By Löwdin's projections in the DFT code, Au's d orbitals hold 9.80 electrons, and dxy + dx²−y² − (dxz + dyz)/2 − dz² is 0.00, with z along the axis of Vzz. These counts move charge from anions to cations, so they compare only between sites with like neighbours, and to about 0.03 electron. A positive imbalance makes Vzz more positive, but uneven p orbitals, which aren't counted, often outweigh it.", "The isomer shift is against a source in Pt, from the density at the nucleus by a straight line that is fitted to the measured shifts of 12 sites. It misses those by nearly a fifth of their range, so the shift isn't given as a value.", "The remaining notes are on the crystal's structure and ground state.", "The crystal lies 43 meV per atom above another structure of this formula, one built by analogy with a form of CeAuZn, in space group P6_3/mmc."]}, "run_times": {"this_property": ["r²SCAN single point with electric field gradients (3 atoms, 21,168 k-points): 5.9 min on 4 vCPUs (Intel Xeon).", "r²SCAN single point with electric field gradients on a coarser k-mesh as a check (3 atoms, 9,000 k-points): 54 s on 4 vCPUs (Intel Xeon).", "r²SCAN single point (3 atoms, 4,500 k-points): 63 s on 4 vCPUs (Intel Xeon).", "Together these used 31 vCPU-minutes."]}}